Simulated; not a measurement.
{"formula": "C34H22N6O14Zn4", "space_group": "P-1", "property": "Bader charges", "method": {"name": "r²SCAN+rVV10, with Bader's analysis of the density", "program": "our DFT code", "known_error": "In our tests on over 100 crystals, our DFT code's and VASP's mean charges of an element differed by 0.01 e in the median, and by about 0.3 e at most, in perchlorates, where our DFT code's match a calculation with all the electrons."}, "notes": ["Sites are numbered by element in the order of the structure's list, and are given only where an element's atoms differ by 0.05 e or more.", "A Bader charge is not an oxidation state: in a salt it's usually smaller, and in an alloy it also counts how the atoms share the space.", "Our own script averages the atoms' charges, and gives any maximum of the density on a bond between two like atoms of a non-metal or metalloid to those atoms.", "The remaining notes are on the crystal's structure and ground state.", "The gap in r²SCAN+rVV10 is typically 20 to 30% too narrow, by our tests."], "structure": {"cell": {"a": 9.001, "b": 8.951, "c": 11.217, "alpha": 102.58, "beta": 112.89, "gamma": 99.58}, "sites": [["Zn", "2i", 0.0169, 0.3292, 0.0069], ["Zn", "2i", 0.156, 0.4304, 0.8177], ["C", "2i", 0.0217, 0.923, 0.5947], ["C", "2i", 0.0176, 0.1617, 0.2178], ["C", "2i", 0.1208, 0.7159, 0.693], ["C", "2i", 0.1395, 0.0993, 0.5032], ["C", "2i", 0.1619, 0.0208, 0.5997], ["C", "2i", 0.1795, 0.7988, 0.2842], ["C", "2i", 0.2667, 0.1911, 0.9653], ["C", "2i", 0.3335, 0.4667, 0.4769], ["C", "2i", 0.3456, 0.9018, 0.3957], ["C", "2i", 0.3756, 0.4873, 0.3738], ["C", "2i", 0.3792, 0.9755, 0.0471], ["C", "2i", 0.3887, 0.0935, 0.9849], ["C", "2i", 0.414, 0.4548, 0.7174], ["C", "2i", 0.4185, 0.8656, 0.5164], ["C", "2i", 0.4285, 0.0375, 0.3802], ["C", "2i", 0.4575, 0.4789, 0.6044], ["C", "2i", 0.4896, 0.8821, 0.0624], ["O", "2i", 0.0939, 0.6914, 0.3065], ["O", "2i", 0.1518, 0.5218, 0.9995], ["O", "2i", 0.1364, 0.8288, 0.1719], ["O", "2i", 0.1947, 0.2039, 0.0424], ["O", "2i", 0.2419, 0.2499, 0.8692], ["O", "2i", 0.2612, 0.4475, 0.6938], ["O", "2i", 0.4773, 0.5565, 0.1781], ["N", "2i", 0.0199, 0.7274, 0.8389], ["N", "2i", 0.0445, 0.8349, 0.6895], ["N", "2i", 0.1064, 0.6502, 0.7826], ["H", "2i", 0.0831, 0.0779, 0.1934], ["H", "2i", 0.1791, 0.6793, 0.6284], ["H", "2i", 0.204, 0.4444, 0.4607], ["H", "2i", 0.2455, 0.1787, 0.5051], ["H", "2i", 0.2669, 0.5489, 0.0712], ["H", "2i", 0.2855, 0.0382, 0.6794], ["H", "2i", 0.2799, 0.4799, 0.2758], ["H", "2i", 0.2829, 0.9556, 0.0813], ["H", "2i", 0.3542, 0.7604, 0.5279], ["H", "2i", 0.3726, 0.0676, 0.2873], ["H", "2i", 0.4824, 0.7884, 0.109]], "relaxed_in": "r²SCAN+rVV10", "starting_structure": "a measured one from the Crystallography Open Database"}, "values": {"mean_charges_e": {"Zn": 1.39, "C": 0.43, "O": -1.27, "N": -1.0, "H": 0.16}, "charges_of_unlike_sites_e": {"C1": 0.31, "C2": 1.08, "C3": 1.09, "C4": 0.03, "C5": 0.04, "C6": 1.71, "C7": 1.72, "C8": -0.05, "C9": -0.03, "C10": -0.02, "C11": -0.05, "C12": -0.05, "C13": 1.74, "C14": -0.02, "C15": -0.03, "C16": -0.04, "C17": -0.05, "N1": -0.82, "N2": -1.38, "N3": -0.79, "H1": 0.22, "H2": 0.18, "H3": 0.06, "H4": 0.09, "H5": 0.64, "H6": 0.11, "H7": 0.07, "H8": 0.09, "H9": 0.07, "H10": 0.08, "H11": 0.11}, "mean_basin_volumes_Å3": {"Zn": 10.3, "C": 9.4, "O": 16.0, "N": 11.5, "H": 5.3}}, "ground_state": {"method": "r²SCAN+rVV10", "program": "our DFT code", "energy_above_hull_meV_per_atom": 201, "magnetic_order": "none"}, "run_times": {"this_property": ["Our DFT code, r²SCAN+rVV10 single point with Bader charges (80 atoms, 60 k-points): 89 s on 16 vCPUs (AMD EPYC)."]}}